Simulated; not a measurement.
{"formula": "K2Na2P2S6", "space_group": "C2/m", "property": "refractive index and optical absorption", "method": {"name": "r²SCAN+rVV10 by independent particles, moved to HSE06's gap, without excitons, local fields, phonons or spin–orbit coupling", "program": "dft", "known_error": "In our tests on 54 crystals with direct gaps over 1.2 eV, it missed the refractive index measured below the gap by 3% on average, while Abbe numbers were about a quarter too high, and absorption near the edge was often only half the measured."}, "notes": ["Local fields, which are strong in a molecule or a molecular ion, would lower the index most along its bonds, and can halve the birefringence.", "Coordinates of k are in the reciprocal axes of the conventional cell.", "The remaining notes are on the crystal's structure and ground state.", "The gap in r²SCAN+rVV10 is typically 20 to 30% too narrow, by our tests."], "structure": {"cell": {"a": 6.729, "b": 11.407, "c": 8.196, "beta": 107.08}, "sites": [["K", "4g", 0, 0.1866, 0], ["Na", "4h", 0, 0.3355, 0.5], ["P", "4i", 0.0536, 0, 0.6443], ["S", "4i", 0.2097, 0, 0.2817], ["S", "8j", 0.2247, 0.148, 0.7117]], "relaxed_in": "r²SCAN+rVV10", "starting_structure": "a calculated one, made by putting other elements into a structure from the Materials Project or the Crystallography Open Database and relaxing it with the learned potential PET-OMat"}, "values": {"refractive_index_at_long_wavelengths": 1.97, "electronic_permittivity": 3.89, "refractive_index_at_589_nm": 2.04, "refractive_index_at_589_nm_by_polarisation": {"perpendicular to the ab plane": 1.95, "along a": 2.07, "along b": 2.09}, "birefringence_at_long_wavelengths": 0.123, "birefringence_at_589_nm": 0.136, "abbe_number": 22, "onset_of_direct_absorption_at_1_per_μm_eV": 4.66, "onset_above_band_gap_eV": 0.54, "onset_of_direct_absorption_at_10_per_μm_eV": 4.94, "direct_absorption_at_589_nm_per_μm": 0, "efficiency_of_an_ideal_solar_cell_0.5_μm_thick_by_direct_absorption_percent": 0.0}, "ground_state": {"method": "r²SCAN+rVV10", "program": "dft", "energy_above_hull_meV_per_atom": 9, "magnetic_order": "none"}, "notes_on_the_results": {"notes": ["Every transition is moved up by 0.77 eV, which makes the least direct gap 4.36 eV, as in HSE06. The band gap in HSE06 is 4.11 eV, and without phonons nothing is absorbed between the two.", "The transition across r²SCAN+rVV10's least direct gap, at a point near k = (0.29, 1, −0.09), is weak: its Kane energy 2|p|²/m is 0.01 eV, as a mean over polarisations. The first transition at that point whose mean Kane energy is 1 eV or more lies 1.20 eV higher.", "Some polarisation reaches 1 per μm at 4.57 eV, and at 4.78 eV all of them do, a spread of 0.20 eV. The first polarisation lies along b and the last at 28° from c, 90° apart.", "Up to 11 eV, the mean ε₂, smoothed by 0.1 eV, has peaks of 8.7 at 6.0 eV, 4.6 at 7.0 eV, 6.9 at 8.7 eV and 8.6 at 9.5 eV.", "The onsets share the error of HSE06's gap. In our tests on crystals other than halides to which it gave 4 to 6 eV, HSE06 missed 14 measured band gaps by 0.4 eV on average, nearly always too narrow, and 28 edges of absorption by as much, either way."]}, "run_times": {"this_property": ["HSE06 single point with band energies (12 atoms, 3×3×3 k-mesh, bands at 9 k-points): 23 s on 16 vCPUs (Intel Xeon).", "r²SCAN+rVV10 single point with independent-particle optics (12 atoms, 63 k-points, 96 bands, k·p interpolation between the k-points): 58 s on 4 vCPUs (Intel Xeon).", "r²SCAN+rVV10 single point with independent-particle optics (12 atoms, 63 k-points, 1 k-point for the optics, 28 empty bands): 28 s on 4 vCPUs (Intel Xeon).", "Together these used 12 vCPU-minutes."]}}